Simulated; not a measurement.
{"formula": "TlAg2TcBr8", "space_group": "P-1", "property": "orbital make-up of the electronic states", "method": {"name": "r²SCAN+rVV10, with Löwdin's projections of the states", "program": "our DFT code", "known_error": "In our tests on 61 crystals, our DFT code and VASP agreed within 0.05 eV on a centre and 1 point on a share nine times in ten, but another choice of orbitals often changes a share by 10 to 60% of itself, and typically moves a centre by 0.1 eV, or by 0.3 for an early metal's d and 0.7 for a metal's p."}, "notes": ["Our DFT code projects the states on free atoms' orbitals, made orthogonal by Löwdin's method, and our own script averages over energy, so counts and shares are approximate.", "A shell's centre is the mean energy of the middle 80% of its filled states, over all its element's atoms, and its marks are the means around their 10% and 90% points. Its count includes its share of the bonds, so a formally empty shell has one too.", "Energies are from the Fermi level, and states are counted down to −12 eV, or −17 for Tl 6s, Tl 6p and Br 4p. A shell may have gaps between its marks, so its centre is a mean and needn't be a level. Weight in a distant band can pull a mark far out, and the centre too.", "Densities of states are of both spins, and are converged to about 5%, except beside narrow peaks and in dips. Those at the Fermi level are averaged over about 0.1 eV, so beside a steep edge they take in its tail.", "The rest of the states lies in shells that aren't named, such as most elements' outer s, or in no orbital, as between the atoms. Most metals' empty p shells aren't projected on, so their neighbours' counts and shares take in part of that weight.", "These states are calculated without spin–orbit coupling, which would split Br 4p and Tl 6p.", "The remaining notes are on the crystal's structure and ground state.", "Without a U, r²SCAN+rVV10 can turn an insulating oxide or halide with moments into a metal.", "r²SCAN+rVV10 can give a metal moments that are too large, or that the real one lacks, and can choose the wrong order."], "structure": {"cell": {"a": 6.716, "b": 6.559, "c": 8.439, "alpha": 69.09, "beta": 88.74, "gamma": 78.62}, "sites": [["Tl", "1a", 0, 0, 0], ["Ag", "2i", 0.4749, 0.2616, 0.2069], ["Tc", "1b", 0, 0, 0.5], ["Br", "2i", 0.0593, 0.2813, 0.2148], ["Br", "2i", 0.134, 0.2178, 0.6492], ["Br", "2i", 0.3498, 0.7758, 0.5059], ["Br", "2i", 0.4074, 0.7355, 0.0905]], "relaxed_in": "r²SCAN+rVV10", "starting_structure": "a calculated one from the Alexandria database"}, "values": {"filled_shells": {"Tl 6s": {"electrons_per_atom": 1.6, "centre_eV": -5.09, "lower_mark_eV": -7.0, "upper_mark_eV": -0.7}, "Tl 6p": {"electrons_per_atom": 1.1, "centre_eV": null, "lower_mark_eV": null, "upper_mark_eV": -1.9}, "Ag 4d": {"electrons_per_atom": 9.9, "centre_eV": -2.77, "lower_mark_eV": -4.1, "upper_mark_eV": -1.2}, "Tc 4d": {"electrons_per_atom": 5.4, "centre_eV": -3.57, "lower_mark_eV": -5.1, "upper_mark_eV": -1.2}, "Br 4p": {"electrons_per_atom": 5.3, "centre_eV": -2.98, "lower_mark_eV": -4.9, "upper_mark_eV": -1.1}}, "states_at_the_fermi_level_per_eV_per_atom": 0.1, "mean_states_per_eV_per_atom_in_ranges_from_the_fermi_level": {"−1.5 to 0 eV": 0.68, "−0.3 to 0 eV": 0.081, "0 to 0.3 eV": 0.28, "0 to 1.5 eV": 0.25}, "shares_at_the_fermi_level_percent": {"Br 4p": 58, "Tl 6s": 29, "Tc 4d": 6, "Ag 4d": 4, "the rest": 2}, "states_at_the_fermi_level_per_eV_per_atom_of_its_element": {"Tl 6s": 0.36, "Tl 6p": 0.003, "Ag 4d": 0.028, "Tc 4d": 0.076, "Br 4p": 0.089}}, "ground_state": {"method": "r²SCAN+rVV10", "program": "our DFT code", "energy_above_hull_meV_per_atom": 47, "magnetic_order": "antiferromagnetic"}, "notes_on_the_results": {"notes": ["Part of Tl 6p lies far down, among the s bands, which pull its lower mark down to −15.4 eV, and can pull its centre too, which comes out at −6.36 eV, so neither is given as a value.", "Within 1.5 eV of the Fermi level the density of states, per eV and atom and averaged over about 0.1 eV, is highest (1.35) at −1.15 eV. Unaveraged, it is under 0.002, as in a gap or a very light band, from about +0.98 to +1.32 eV."]}, "run_times": {"this_property": ["Our DFT code, r²SCAN+rVV10 single point with density of states (24 atoms, 100 k-points, 504-point k-mesh for the density of states, spin-polarised): 7.0 min on 16 vCPUs (Intel Xeon)."]}}